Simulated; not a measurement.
{"formula": "HfMnZn17", "space_group": "R3m", "property": "magnetic ground state among collinear orders", "method": {"name": "r²SCAN", "program": "dft", "known_error": "On metals of V to Ni other than oxides and halides in our tests, it told rightly whether a magnet has a net moment or is an antiferromagnet in 82 of 96, made strong magnets' net moments 14% too large on average, and gave moments to 13 of 22 that have no magnetic order. Its competing phases and elements may have used any of our builds. Put on one zero, their energies agreed within 0.13 meV per atom in nine of ten, but about one magnetic run in fifty ended in another state."}, "notes": ["The moments are spins alone, and a site's is that within a sphere whose radius is about 0.4 of its atom's shortest bond.", "The values with spin–orbit coupling rest on a further run, with no atom moved and the spins started along c. All the others leave it out.", "Moments that are too large can reverse the polarisation's sign, as they do in iron.", "In our tests r²SCAN made most magnetic metals' net moments too large, a few by over half. A weak moment can be several times too large, and even a large one may not be real."], "caution": "Some of these results are doubtful; see the notes after them.", "structure": {"cell": {"a": 8.652, "c": 12.966}, "sites": [["Hf", "3a", 0, 0, -0.0008], ["Mn", "3a", 0, 0, 0.2769], ["Zn", "3a", 0, 0, 0.5657], ["Zn", "3a", 0, 0, 0.7667], ["Zn", "9b", 0.1601, 0.8399, 0.1522], ["Zn", "9b", 0.168, 0.832, 0.502], ["Zn", "9b", 0.1691, 0.8309, 0.8409], ["Zn", "18c", 0.0244, 0.3509, 0.3314]], "relaxed_in": "r²SCAN", "starting_structure": "a calculated one from the Alexandria database"}, "values": {"magnetic_order": "ferromagnetic", "kind_of_order_is_decided_in_this_method": true, "net_moment_μB_per_formula_unit": 4.18, "magnetisation_T": 0.17, "site_moments_μB": {"Hf": 0.07, "Mn": 4.19}, "spin_polarisation_at_fermi_level_percent": -2, "with_spin_orbit": {"sizes_of_spin_moments_μB": {"Mn": 4.2}, "net_spin_moment_μB_per_formula_unit": 4.26}, "without_it_on_the_same_k_points": {"sizes_of_spin_moments_μB": {"Mn": 4.2}, "net_spin_moment_μB_per_formula_unit": 4.26}, "list_of_orders": [{"order": "parallel spins", "energy_meV_per_magnetic_atom": 0}, {"order": "spins opposed in 1/6 of the Mn–Mn pairs at 6.61 Å", "energy_meV_per_magnetic_atom": 20}, {"order": "spins opposed in 1/3 of the Mn–Mn pairs at 6.61 Å", "energy_meV_per_magnetic_atom": 44}, {"order": "spins opposed in all of the Mn–Mn pairs at 6.61 Å", "energy_meV_per_magnetic_atom": 55}]}, "ground_state": {"method": "r²SCAN", "program": "dft", "energy_above_hull_meV_per_atom": 37}, "notes_on_the_results": {"notes": ["By their coarse meshes of k-points, the list's energies can be several meV off.", "The polarisation is averaged over about 0.1 eV, and is negative since it favours the minority spin.", "This is the lowest state found from five collinear starts. The list's distances and energies, per Mn, are from rougher runs with fewer k-points, on the structure relaxed from parallel spins. With the two compared states relaxed and with the full k-points, the best other state of short period (spins opposed in 1/3 of the pairs at 6.61 Å) lies 28 meV per Mn higher. An order that turns over less often, as with two layers up and two down, or unevenly, as with one spin in four, lies closer to parallel spins, at +14.3 meV per Mn with the full k-points, but isn't counted as the best other state. The list leaves out further states, from +63 up."]}}